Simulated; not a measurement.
{"formula": "CuZr4Se8", "space_group": "F-43m", "property": "optical response and colour of a metal", "method": {"name": "r²SCAN", "program": "dft", "known_error": "In our tests on 21 metals, its reflectance near 633 nm missed the measured one by 4 percentage points in the median, but by 19 to 28 in copper, TiN and AuAl₂, and in an earlier test by 38 in VN."}, "notes": ["The spectrum is that of independent particles, without local fields or spin–orbit coupling. The free electrons' damping isn't calculated, but taken as 0.1 eV. The transitions between bands are smeared by 0.1 eV, and their lifetimes, which would smooth peaks and dips, are left out.", "A reflectance is a flat surface's at normal incidence, and the colour is that of its mirror reflection in daylight. They and ε are means over polarisations. The film is free-standing and has that mean ε, and the sunlight is AM1.5G. The sphere is far smaller than the wavelength, and a value for a range is a mean over photon energy.", "The lowest plasmon is taken as the first energy at which ε₁ rises through zero with an ε₂ under 2, or under 5 if that zero is sharp. The strongest peak of energy loss can lie far higher. Over 8 eV ε₁ often grazes zero, so the plasmon can be many eV wide, and another zero could have counted. Its energy hasn't been tested against measurement."], "values": {"unscreened_plasma_energy_of_free_electrons_eV": 2.29, "lowest_plasmon_eV": 18.44, "interband_onset_eV": null, "reflectance_percent": {"450 nm": 30, "550 nm": 37, "633 nm": 43, "650 nm": 43}, "permittivity_at_633_nm": {"ε1": 8.0, "ε2": 14}, "interband_ε2": {"0.5 eV": 1.1, "0.75 eV": 1.3, "1 eV": 1.6, "1.25 eV": 2.0, "1.5 eV": 3.7, "2 eV": 13, "3 eV": 5.7, "5 eV": 8.6}, "colour_CIELAB": {"L*": 67, "a*": 1, "b*": 10, "C*": 10}, "sunlight_absorbed_by_an_opaque_piece_percent": 67, "daylight_through_a_10_nm_film_percent": 40, "absorption_of_a_small_sphere_in_water_um2_per_um3": {"400 to 700 nm": 16, "700 to 1350 nm": 2.3}, "mean_interband_ε2_from_800_to_2500_nm": 1.9}, "structure": {"cell": {"a": 10.876}, "sites": [["Cu", "4a", 0, 0, 0], ["Zr", "16e", 0.378, 0.378, 0.378], ["Se", "16e", 0.1271, 0.1271, 0.1271], ["Se", "16e", 0.6245, 0.6245, 0.6245]], "relaxed_in": "r²SCAN", "starting_structure": "a calculated one, made by putting other elements into a structure from the Materials Project or the Crystallography Open Database and relaxing it with the learned potential PET-OMat"}, "ground_state": {"method": "r²SCAN", "program": "dft", "energy_above_hull_meV_per_atom": 25, "magnetic_order": "none"}, "notes_on_the_results": {"notes": ["The mean ε₁ first rises through zero at 0.68 eV, but with an ε₂ of 2.7 that is too damped to count as a plasmon. With such a loss a zero counts only if its width is under a fifth of its energy, and this one's width is 0.14 eV, which depends on the assumed damping. The lowest zero that is sharp, or has little loss, is the plasmon at 18.44 eV.", "Up to 8 eV, the mean ε₂ of the transitions between bands has local peaks of 14 at 2.0 eV and 10 at 5.8 eV. It is already over 1 at 0.3 eV, the lowest energy that is looked at, so no onset is given. A clear window, in which it stays under 1 just above the plasmon, is looked for only where the plasmon lies under 5 eV.", "Between 0.5 and 5 eV, a small sphere of it in water absorbs with its most prominent peak at 0.62 eV, where its cross-section for each volume is 21 μm² per μm³ and ε is −2.9 + 3.1i. By 5 eV that cross-section has risen further, to 30. The sphere's plasmon needs ε₁ near −3.5 and a small ε₂."]}, "run_times": {"this_property": ["r²SCAN single point with independent-particle optics (13 atoms, 6×6×6 k-mesh, 210 bands, k·p interpolation between the k-points): 87 s on 4 vCPUs (AMD EPYC)."]}}